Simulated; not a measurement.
{"formula": "Cs2KLaCl6", "space_group": "P2_1/c", "property": "orbital make-up of the electronic states", "method": {"name": "r²SCAN+rVV10, with Löwdin's projections of the states", "program": "our DFT code", "known_error": "In our tests on 61 crystals, our DFT code and VASP agreed within 0.05 eV on a centre and 1 point on a share nine times in ten, but another choice of orbitals often changes a share by 10 to 60% of itself, and typically moves a centre by 0.1 eV, or by 0.3 for an early metal's d and 0.7 for a metal's p."}, "notes": ["Our DFT code projects the states on free atoms' orbitals, made orthogonal by Löwdin's method, and our own script averages over energy, so counts and shares are approximate.", "A shell's centre is the mean energy of the middle 80% of its filled states, over all its element's atoms, and its marks are the means around their 10% and 90% points. Its count includes its share of the bonds, so a formally empty shell has one too.", "Energies are from the valence-band top, and states are counted down to −12 eV, or −17 for Cs 5p, K 3p, La 5d and Cl 3p. A shell may have gaps between its marks, so its centre is a mean and needn't be a level. Weight in a distant band can pull a mark far out, and the centre too.", "The shares of the highest filled and the lowest empty state are means over any states that are degenerate with them. Those within 0.3 eV can differ, since a flatter band nearby can outweigh that state.", "The rest of the states lies in shells that aren't named, such as most elements' outer s, or in no orbital, as between the atoms. Most metals' empty p shells aren't projected on, so their neighbours' counts and shares take in part of that weight.", "The empty d shell of Cs isn't projected on, so the other atoms' shares take in part of that weight.", "The d shell of La is wide enough to take in part of the neighbours' states, so its weight in the filled states can be too high.", "The f shell of La is empty in the free atom, so its count is mixed in from other states, and its weight in the filled states depends much on the projection.", "r²SCAN puts the empty f levels of La too low, so their share of the lowest empty states can be too high.", "These states are calculated without spin–orbit coupling, which would split Cs 5p.", "The remaining notes are on the crystal's structure and ground state.", "The gap of a halide in r²SCAN+rVV10 is typically 25 to 35% too narrow, by our tests."], "structure": {"cell": {"a": 7.744, "b": 8.177, "c": 13.631, "beta": 124.06}, "sites": [["Cs", "4e", 0.2304, 0.0631, 0.7505], ["K", "2a", 0, 0, 0], ["La", "2d", 0.5, 0, 0.5], ["Cl", "4e", 0.1664, 0.1867, 0.4609], ["Cl", "4e", 0.2745, 0.7135, 0.4588], ["Cl", "4e", 0.339, 0.0189, 0.2602]], "relaxed_in": "r²SCAN+rVV10", "starting_structure": "a calculated one from the Alexandria database"}, "values": {"filled_shells": {"Cs 5p": {"electrons_per_atom": 6.0, "centre_eV": -5.6, "lower_mark_eV": -5.7, "upper_mark_eV": -5.6}, "K 3p": {"electrons_per_atom": 6.0, "centre_eV": -10.59, "lower_mark_eV": -10.7, "upper_mark_eV": -10.6}, "La 5d": {"electrons_per_atom": 1.6, "centre_eV": null, "lower_mark_eV": null, "upper_mark_eV": -0.8}, "La 4f": {"electrons_per_atom": 0.2, "centre_eV": -0.35, "lower_mark_eV": -0.6, "upper_mark_eV": -0.2}, "Cl 3p": {"electrons_per_atom": 5.6, "centre_eV": -0.59, "lower_mark_eV": -1.3, "upper_mark_eV": -0.1}}, "shares_within_0.3_eV_of_the_valence_band_top_percent": {"Cl 3p": 97, "La 4f": 1, "the rest": 2}, "shares_within_0.3_eV_of_the_conduction_band_bottom_percent": {"La 4f": 97, "Cl 3p": 1, "the rest": 2}, "shares_of_the_highest_filled_state_percent": {"Cl 3p": 98, "the rest": 2}, "shares_of_the_lowest_empty_state_percent": {"La 4f": 98, "the rest": 2}}, "ground_state": {"method": "r²SCAN+rVV10", "program": "our DFT code", "energy_above_hull_meV_per_atom": 26, "magnetic_order": "none"}, "notes_on_the_results": {"notes": ["Part of La 5d lies far down, among the s bands, which pull its lower mark down to −12.9 eV, and can pull its centre too, which comes out at −2.74 eV, so neither is given as a value.", "The highest energy at which Cs 5p holds most of the states is −5.54 eV, and the next band begins 3.95 eV above that. The highest energy at which K 3p holds most of the states is −10.54 eV, and the next band begins 4.85 eV above that."]}, "run_times": {"this_property": ["Our DFT code, r²SCAN+rVV10 single point with density of states (20 atoms, 36 k-points, 245-point k-mesh for the density of states): 37 s on 16 vCPUs (AMD EPYC)."]}}